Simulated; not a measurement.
{"formula": "NiPd2Zn", "space_group": "I4/mmm", "property": "electric field gradients and quadrupole couplings", "method": {"name": "r²SCAN", "program": "our DFT code", "known_error": "In our tests on 74 crystals, none a known magnet or with a U, 83 quadrupole couplings lay typically 10% from the measured ones, but small ones can be far off, and in four salts with nearly degenerate d orbitals Fe's Mössbauer splittings were mostly 1.6 to 3 times too large."}, "notes": ["The gradients are for atoms at rest. Vzz is the tensor's principal value of largest size. A coupling is the size of eQVzz/h, for the isotope's tabulated quadrupole moment Q (Stone, IAEA, INDC(NDS)-0833, 2021).", "The gradient at Pd is what is left of large parts that cancel. In our repeats of gradients over 0.3 × 10²¹ V/m² that passed our other checks, our DFT code's and VASP's sizes differed by over a quarter at 3 of 36 sites of Pd and 12 of 55 of Pt.", "The gradient at Ni is less sure than the known error says. In our repeats of gradients over 0.3 × 10²¹ V/m² that passed our other checks, our DFT code's and VASP's sizes differed by over a quarter at 17 of 48 sites of Ni and 12 of 44 of Ir, against 4% of all others.", "The gradients are those of the magnetic state, whose order, uneven filling of the orbitals or slight distortion can give a site a gradient or an asymmetry that the structure's symmetry forbids. Where it makes a site's atoms differ, the largest is given. An NQR line leaves out the hyperfine field of that order, which would split it.", "The remaining notes are on the crystal's structure and ground state.", "A non-collinear magnetic order, of which none was calculated, may be lower.", "r²SCAN can give a metal moments that are too large, or that the real one lacks, and can choose the wrong order."], "caution": "Some of these results are doubtful; see the notes after them.", "values": {"sites": {"Ni": {"Vzz_1e21_V_per_m2": 5.45, "asymmetry": 0.0, "isotope": "61Ni", "quadrupole_coupling_size_MHz": 21.4, "highest_NQR_line_MHz": 10.7}, "Pd": {"Vzz_1e21_V_per_m2": 3.57, "asymmetry": 0.0, "isotope": "105Pd", "quadrupole_coupling_size_MHz": 56.9, "highest_NQR_line_MHz": 17.1}, "Zn": {"Vzz_1e21_V_per_m2": -0.97, "asymmetry": 0.0, "Vzz_axis": "along c", "isotope": "67Zn", "quadrupole_coupling_size_MHz": 2.87, "highest_NQR_line_MHz": 0.86}}}, "structure": {"cell": {"a": 3.997, "c": 6.725}, "sites": [["Ni", "2a", 0, 0, 0], ["Pd", "4d", 0, 0.5, 0.25], ["Zn", "2b", 0, 0, 0.5]], "relaxed_in": "r²SCAN", "starting_structure": "a calculated one from the Alexandria database"}, "ground_state": {"method": "r²SCAN", "program": "our DFT code", "energy_above_hull_meV_per_atom": 77, "magnetic_order": "ferromagnetic", "kind_of_order_is_decided_in_this_method": false}, "notes_on_the_results": {"notes": ["At Ni and Pd, a coarser mesh of k-points may change the gradient by up to a quarter, or by 0.04 × 10²¹ V/m² where it is small.", "The remaining notes are on the crystal's structure and ground state.", "The magnetic order is undecided, since the lowest states are too close to rank with confidence."]}, "run_times": {"this_property": ["Our DFT code, r²SCAN single point with electric field gradients, 2 runs (4 atoms, spin-polarised): 23 s (7,776 k-points) and 2.2 min (19,200 k-points) on 16 vCPUs."]}}